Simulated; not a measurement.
{"formula": "NiAl", "space_group": "Pm-3m", "property": "relaxed structure and ground state", "method": {"name": "LAK", "program": "VASP 6.6.1", "in_general": "The crystal is relaxed with density functional theory in VASP, a plane-wave PAW code, using LAK, a meta-GGA functional, with spin. DFT starts from a learned potential's guess (PET-MAD or PET-OMat) where that lies near the starting structure, and from the starting structure too where the guess goes far. A few collinear magnetic orders are tried wherever a moment survives, and the relaxation keeps the starting symmetry unless such an order lowers it. All this is at 0 K, for perfectly ordered crystals, without zero-point energy, spin–orbit coupling, a Hubbard U or long-range dispersion forces. VASP gives the energies, forces and stresses, and our own optimiser moves the atoms and the cell, with the stress corrected for the finite cutoff."}, "values": {"volume_Å3_per_atom": 12.1, "density_g_per_cm3": 5.88, "formation_energy_eV_per_atom": -0.603, "band_gap_eV": 0.0, "magnetic_order": "none"}, "structure": {"cell": {"a": 2.892}, "sites": [["Ni", "1a", 0, 0, 0], ["Al", "1b", 0.5, 0.5, 0.5]], "relaxed_in": "LAK", "starting_structure": "a measured one from the Crystallography Open Database", "before_relaxation": {"space_group": "Pm-3m", "cell": {"a": 2.881}, "sites": [["Ni", "1a", 0, 0, 0], ["Al", "1b", 0.5, 0.5, 0.5]]}}, "measured": ["Measured at an unlisted temperature: a = 2.881 Å (Wyckoff, Crystal Structures, volume 1, 1963; COD 9008802). The relaxed volume is 1.1% larger."], "notes_on_the_results": {"notes": ["Relaxed NiAl: space group Pm-3m, 2 atoms in the primitive cell, 12.10 Å³ per atom, 5.88 g/cm³", "Neighbours: Ni has 8 Al at 2.50 Å and 6 Ni at 2.89 Å. Al has 8 Ni at 2.50 Å and 6 Al at 2.89 Å.", "Formation energy: −0.603 eV per atom, from ferromagnetic fcc Ni (space group Fm-3m) and fcc Al (space group Fm-3m).", "Magnetism: no moments. No lower state came from starting with parallel spins. The first, coarse run had moments, which died in the relaxation.", "Band gap (LAK): none, so it is a metal. The density of states at the Fermi level, averaged over about 0.1 eV, is 0.42 per eV per atom."]}, "run_times": {"this_calculation": ["VASP, LAK single point, 3 runs (2 atoms, light settings): from 16 s (1,458 k-points) to 29 s (1,458 k-points, spin-polarised) on 4 vCPUs (AMD EPYC), summing to 62 s.", "The learned potential PET-OMat, finite-difference Hessian to precondition DFT's relaxation, 3 runs (2 atoms): 11 to 12 s each on 4 vCPUs (Intel Xeon), summing to 35 s.", "VASP, LAK relaxation, 3 runs (2 atoms): from 57 s (2,048 k-points, spin-polarised, 2 steps) to 70 s (4,394 k-points, 3 steps) on 4 vCPUs (AMD EPYC), summing to 3.1 min.", "VASP, LAK single point with band energies (2 atoms, 2,048 k-points, bands at 176 k-points): 43 s on 4 vCPUs (AMD EPYC).", "Together these used 22 vCPU-minutes."]}}